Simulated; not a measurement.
{"formula": "Sr2Ni3CuAs4", "space_group": "P-4m2", "property": "orbital make-up of the electronic states", "method": {"name": "r²SCAN, with Löwdin's projections of the states", "program": "our DFT code", "known_error": "In our tests on 61 crystals, our DFT code and VASP agreed within 0.05 eV on a centre and 1 point on a share nine times in ten, but another choice of orbitals often changes a share by 10 to 60% of itself, and typically moves a centre by 0.1 eV, or by 0.3 for an early metal's d and 0.7 for a metal's p."}, "notes": ["Our DFT code projects the states on free atoms' orbitals, made orthogonal by Löwdin's method, and our own script averages over energy, so counts and shares are approximate.", "A shell's centre is the mean energy of the middle 80% of its filled states, over all its element's atoms, and its marks are the means around their 10% and 90% points. Its count includes its share of the bonds, so a formally empty shell has one too.", "Energies are from the Fermi level, and states are counted down to −12 eV, or −17 for As 4s and As 4p. A shell may have gaps between its marks, so its centre is a mean and needn't be a level. Weight in a distant band can pull a mark far out, and the centre too.", "Densities of states are of both spins, and are converged to about 5%, except beside narrow peaks and in dips. Those at the Fermi level are averaged over about 0.1 eV, so beside a steep edge they take in its tail.", "The rest of the states lies in shells that aren't named, such as most elements' outer s, or in no orbital, as between the atoms. Most metals' empty p shells aren't projected on, so their neighbours' counts and shares take in part of that weight.", "The empty d shell of Sr is projected on for the shares, and not for the counts.", "The d shell of Sr is wide enough to take in part of the neighbours' states, so its weight at the Fermi level can be too high."], "values": {"filled_shells": {"Ni 3d": {"electrons_per_atom": 8.9, "centre_eV": -1.87, "lower_mark_eV": -3.6, "upper_mark_eV": -0.7}, "Cu 3d": {"electrons_per_atom": 9.8, "centre_eV": -3.13, "lower_mark_eV": -4.2, "upper_mark_eV": -2.0}, "As 4s": {"electrons_per_atom": 1.7, "centre_eV": -11.38, "lower_mark_eV": -12.7, "upper_mark_eV": -6.5}, "As 4p": {"electrons_per_atom": 4.1, "centre_eV": -3.66, "lower_mark_eV": -5.8, "upper_mark_eV": -0.8}}, "states_at_the_fermi_level_per_eV_per_atom": 0.44, "mean_states_per_eV_per_atom_in_ranges_from_the_fermi_level": {"−1.5 to 0 eV": 0.9, "−0.3 to 0 eV": 0.56, "0 to 0.3 eV": 0.38, "0 to 1.5 eV": 0.3}, "shares_at_the_fermi_level_percent": {"Ni 3d": 43, "As 4p": 33, "Sr 4d": 10, "Cu 3d": 3, "As 4s": 3, "the rest": 6}, "states_at_the_fermi_level_per_eV_per_atom_of_its_element": {"Sr 4d": 0.23, "Ni 3d": 0.64, "Cu 3d": 0.15, "As 4s": 0.037, "As 4p": 0.37}}, "structure": {"cell": {"a": 4.242, "c": 9.713}, "sites": [["Sr", "2g", 0, 0.5, 0.25], ["Ni", "1a", 0, 0, 0], ["Ni", "2g", 0, 0.5, 0.6149], ["Cu", "1b", 0.5, 0.5, 0], ["As", "1c", 0.5, 0.5, 0.5], ["As", "1d", 0, 0, 0.5], ["As", "2g", 0, 0.5, 0.8664]], "relaxed_in": "r²SCAN", "starting_structure": "a calculated one from the Alexandria database"}, "ground_state": {"method": "r²SCAN", "program": "our DFT code", "energy_above_hull_meV_per_atom": 15, "magnetic_order": "none"}, "notes_on_the_results": {"notes": ["Within 1.5 eV of the Fermi level the density of states, per eV and atom and averaged over about 0.1 eV, is highest (1.39) at −1.40 eV. Within 1.5 eV of the Fermi level it is lowest (0.13) at +1.45 eV."]}, "run_times": {"this_property": ["Our DFT code, r²SCAN single point with density of states, 2 runs (10 atoms, 324 k-points, 1,792-point k-mesh for the density of states): 41 to 42 s each on 16 vCPUs (AMD EPYC).", "Of these, the runs added for the analysis of the shells (methods run: r²SCAN) used 11 vCPU-minutes.", "Of these, the runs added for the analysis of the Fermi level (methods run: r²SCAN) used 11 vCPU-minutes.", "A calculation may also rest on runs that weren't added for it."]}}